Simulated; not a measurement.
{"fragment": "Rh(CH3C(CH2)CH3)Cl2", "formula": "RhC4H8Cl2", "face": "RhAl(110)", "about": "Part of a network of reactions for the thermal atomic layer deposition of RhAl on itself. The slab was cut from the crystal at rev-vdW-DF2's lattice (a = 2.990 Å), and is 6.4 Å thick, with its lowest 50% of atoms held and Al and Rh outermost. In rev-vdW-DF2 it had the lowest surface energy of 8 endings of 5 low-index faces that aren't polar, each in its smallest cell, at chemical potentials midway between those of the film's equilibria with its two neighbouring solids. In rev-vdW-DF2's tests of this slab with Cl, CO and an adatom, a finer k-mesh than the energies' moved an energy of adsorption by up to 0.04 eV (2.3%), a wider cell (where the site was the same) by 0.009 eV (0.5%), and more held layers by 0.06 eV (3.7%), where the percentages are of those energies' mean size.", "method": "Plane-wave PAW DFT. rev-vdW-DF2 made the structures and vibrations, from starts that learned potentials proposed, and r²SCAN+rVV10, optB88-vdW and RPBE are single points on those structures. optB88-vdW is close kin to rev-vdW-DF2, so their agreement shows little, and RPBE has no dispersion, so it binds large fragments too weakly. A star marks what is adsorbed. Each fragment is alone in its cell on a clean face, where a film that grows is crowded and rough. Energies are electronic, with no zero-point energy unless they say so. The slab is Al32Rh32, with its lowest 32 atoms held, in a cell of 1.01 nm² by 25 Å, with a dipole correction. Its k-mesh is 2×2 shifted for structures and 3×3 for energies, which are extrapolated from a Gaussian smearing of 0.2 eV. Each energy had a search for lower electronic states. rev-vdW-DF2's also tested for a magnet, and the other methods have spin only where it found one. Free molecules and solids were relaxed in rev-vdW-DF2 too, in cells and meshes of their own, and each method has one cutoff for them and the slab. Atoms count as bonded within 1.22 times the sum of their covalent radii plus 0.1 Å, and hollows of different stacking aren't told apart. Wavenumbers are with the slab held still, so by the reduced mass the stretch of a bond to one of its atoms is too low, by up to about half where that atom is much the lighter.", "search": "The learned potential PET-MAD relaxed 112 starts, which were made by docking it at random sites. It then tried 96 changes to the lowest. Another learned potential relaxed 144 more starts. DFT relaxed 5 of the proposed structures.", "known_errors": ["Against 9 binding energies of H, O and small molecules on Ru, Rh and Ir, derived from measurements, the mean absolute error was 0.33 eV (29% of the mean size) in rev-vdW-DF2, 0.49 (43%) in r²SCAN+rVV10, 0.33 (29%) in optB88-vdW and 0.29 (25%) in RPBE. In rev-vdW-DF2, all of them were too strong. RPBE's error is mostly that of NH₃ and two alkanes, which it binds too weakly or not at all. In rev-vdW-DF2, 7 differences between them of over 0.2 eV (0.61 on average) were 25% off, and 100% had the right sign. So rev-vdW-DF2 missed our pass mark (0.2 eV and 25%, with differences under 50% off and 85% right in sign). Trends between faces are barely tested. No measured case had a halogen, a precursor or a large ligand, or was on Mo or a compound.", "In all 26 whole reactions that were checked against tabulated enthalpies (of metal halides, carbonyls and RuO₄), all four methods put the way from the gaseous precursor to the film too far uphill, by a mean 1.6 to 1.9 eV a molecule (47% to 57% of the mean size). Their spread doesn't show this error, and how it's shared among the steps is unknown.", "A random 75 early fragments were searched again, about three times as hard and from another seed. In rev-vdW-DF2 that found a state over 0.1 eV lower (3% of a mean formation energy) in 6 of them, by at most 0.8 eV. The larger ones among them had had about 50 to 65 starts on PET-MAD, where later ones have 112."], "first_starts_that_became_something_else_on_PET-MAD": {"Rh(CH3C(CH2)CH3)Cl* + Cl*": 72, "RhH(CH3C(CH2)CH2)Cl* + Cl*": 3, "RhH(CH3C(CH)CH3)Cl* + Cl*": 2, "Rh(CH3C(CH2)CH3)* + 2 Cl*": 1}, "formation_energy_eV": {"reaction": "Rh(solid) + 4 CH4(g) + 2 HCl(g) → Rh(CH3C(CH2)CH3)Cl2* + 5 H2(g)", "rev-vdW-DF2": 0.95, "r²SCAN+rVV10": 0.95, "optB88-vdW": 0.75, "RPBE": 3.0, "range": "2.25 eV, 159% of their mean size (0.20 eV without RPBE)", "signs": "agree"}, "in_rev-vdW-DF2": {"bonded": "Rh to 2 Al and 2 Rh; Cl to 1 Al and 1 Rh (×2)", "bonds_to_the_slab_Å": {"Rh1–Al(s)": [2.47, 2.55], "Rh1–Rh(s)": [2.95, 3.1], "Cl14–Al(s)": [2.5], "Cl14–Rh(s)": [2.63], "Cl15–Rh(s)": [2.54], "Cl15–Al(s)": [2.78]}, "own_bonds_Å": {"Rh1–C2": 2.23, "Rh1–C5": 2.5, "C2–C5": 1.39, "C5–C6": 1.5, "C5–C10": 1.5, "Rh1–Cl14": 2.42, "Rh1–Cl15": 2.38}, "bader_charge_e": -1.29, "bader_charges_e": {"Rh1": -0.28, "C2": -0.11, "C5": -0.03, "C6": 0.02, "C10": 0.01, "Cl14": -0.57, "Cl15": -0.49}, "work_function_eV": {"clean": 5.05, "with_it": 4.36}, "d_band_centre_of_the_bonded_atoms_when_clean_eV": -1.61, "largest_move_of_a_slab_atom_Å": 0.12, "wavenumbers_cm-1": "39 56 58 71 92 116 128 130 145 163 192 204 215 223 232 269 319 386 419 442 776 795 901 926 935 976 1025 1039 1261 1342 1346 1352 1398 1406 1421 1434 1514 2792 2877 2934 2947 3022 3040 3040 3109", "poses_and_their_eV_above_it_on_the_structures_mesh": [["Rh to 2 Al and 2 Rh; Cl to 1 Al and 1 Rh (×2)", 0.0], ["Rh to 2 Al and 1 Rh; Cl to 1 Al and 1 Rh (×2)", 0.03], ["Rh to 2 Al and 1 Rh; Cl to 1 Al and 1 Rh; Cl to 1 Rh", 0.06]], "structure_Å": "Rh1 0.00 0.00 1.94; C2 0.20 -0.55 4.09; H3 -0.84 -0.52 4.44; H4 0.87 0.21 4.50; C5 0.72 -1.73 3.58; C6 2.20 -1.96 3.51; H7 2.79 -1.07 3.75; H8 2.49 -2.31 2.50; H9 2.48 -2.77 4.21; C10 -0.11 -2.96 3.38; H11 -1.18 -2.78 3.48; H12 0.19 -3.73 4.12; H13 0.08 -3.41 2.38; Cl14 2.19 1.01 2.08; Cl15 -2.27 -0.69 2.14; Al(s) 0.92 1.31 -0.05; Al(s) -0.68 -1.26 -0.07; Rh(s) 1.89 -1.24 -0.19; Rh(s) -1.62 1.28 -0.18; Rh(s) 3.58 1.18 -0.15; Rh(s) -3.34 -1.12 -0.13"}, "doubts": ["Some of these results are doubtful; see the notes after them."], "notes_on_the_results": {"doubts": ["In DFT 1 of its 5 starts didn't stay whole, and the lowest of those became Rh(CH3C(CH2)CH3)Cl* + Cl*, so this minimum may be a high and short-lived one, whose energy is no guide to how strongly the face binds it."]}, "run_times": ["a search for a fragment's poses with the learned potential PET-MAD (79 atoms): 1,033 s on 16 vCPUs (Intel Xeon).", "relaxations with a learned potential, and not DFT (79 atoms): 29 s on one shared H100.", "rev-vdW-DF2 relaxation of a slab, 6 runs (64 to 79 atoms): 21 to 593 s each on 16 vCPUs (AMD EPYC, Intel Xeon).", "rev-vdW-DF2 single point on a slab, with a search for lower electronic states, 4 runs (64 to 79 atoms): 12 to 1,507 s each on 16 vCPUs (AMD EPYC, Intel Xeon).", "r²SCAN+rVV10 single point on a slab, with a search for lower electronic states, 2 runs (64 to 79 atoms): 72 to 95 s each on 16 vCPUs (AMD EPYC).", "optB88-vdW single point on a slab, with a search for lower electronic states, 2 runs (64 to 79 atoms): 21 to 50 s each on 16 vCPUs (AMD EPYC, Intel Xeon).", "RPBE single point on a slab, with a search for lower electronic states, 2 runs (64 to 79 atoms): 18 to 39 s each on 16 vCPUs (AMD EPYC, Intel Xeon).", "rev-vdW-DF2 force constants of an adsorbate by finite differences in the DFT code, 3 runs (79 atoms): 285 to 849 s each on 16 vCPUs (AMD EPYC, Intel Xeon)."]}